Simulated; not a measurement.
{"formula": "TlV2O6", "space_group": "C2/m", "property": "plasma frequency and Fermi velocity", "method": {"name": "r²SCAN", "program": "The DFT code and BoltzTraP2 26.3.1", "known_error": "In our tests on 28 metals, its plasma frequencies missed the measured ones by 13% in the median and were mostly too high, most of all in the magnets Fe and FeSn, at 1.7 and 2.6 times the measured."}, "notes": ["BoltzTraP2 interpolated the bands from 1242 irreducible k-points. The sums over the Fermi surface are at 300 K, without spin–orbit coupling. The plasma frequency is Drude's, unscreened. All electrons are taken to have one mean free path λ, which isn't calculated. Correlations that make electrons heavier are left out."], "structure": {"cell": {"a": 10.064, "b": 3.634, "c": 7.338, "beta": 103.6}, "sites": [["Tl", "2a", 0, 0, 0], ["V", "4i", 0.2301, 0, 0.6617], ["O", "4i", 0.0814, 0, 0.7109], ["O", "4i", 0.2473, 0, 0.397], ["O", "4i", 0.3528, 0, 0.868]], "relaxed_in": "r²SCAN", "starting_structure": "a calculated one from the Alexandria database"}, "values": {"plasma_frequency_eV": 1.04, "rms_fermi_velocity_1e5_m_per_s": 1.3, "resistivity_times_mean_free_path_1e-16_ohm_m2": 60.2, "lowest_plasma_frequency_eV": 0.44, "highest_plasma_frequency_eV": 1.58, "resistivity_times_mean_free_path_along_best_axis_1e-16_ohm_m2": 26.5, "resistivity_times_mean_free_path_along_worst_axis_1e-16_ohm_m2": 332}, "ground_state": {"method": "r²SCAN", "program": "dft", "energy_above_hull_meV_per_atom": 72, "magnetic_order": "none"}, "notes_on_the_results": {"notes": ["The plasma frequency is 1.58 eV along b, 0.75 at 3° from c and 0.44 at 3° from the normal to the bc plane, with a root mean square of 1.04. On their own k-mesh, these sums have 0.36 states per eV and atom at the Fermi level.", "The resistivity times λ is 26.5 × 10⁻¹⁶ Ω m² along b, 110 at 5° from c and 332 at 5° from the normal to the bc plane, with a harmonic mean of 60.2."]}, "run_times": {"this_property": ["r²SCAN single point with band energies, 5 runs (9 atoms, 384 k-points): from 10 s (bands at 1,242 k-points) to 23 s (bands at 320 k-points) on 16 vCPUs, summing to 83 s.", "BoltzTraP2, band interpolation and Boltzmann transport, 3 runs (9 atoms, 1 band): from 2 s (184 irreducible k-points) to 6 s (1,242 irreducible k-points) on 4 vCPUs (Intel Xeon), summing to 12 s.", "Together these used 23 vCPU-minutes."]}}